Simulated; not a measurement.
{"step": "RuF5* + Si* → RuF4* + SiF*", "covered_by": "Si*, 12 in the cell, or 11.8 a nm²", "face": "Ru(0001)", "about": "Part of a network of reactions for the thermal atomic layer deposition of Ru on itself. The slab was cut from the crystal at rev-vdW-DF2's lattice (a = 2.711, c = 4.276 Å), and is 6.4 Å thick, with its lowest 50% of atoms held. In rev-vdW-DF2's tests of this slab with Cl, CO and an adatom, a finer k-mesh than the energies' moved an energy of adsorption by up to 0.01 eV (0.5%), a wider cell (where the site was the same) by 0.01 eV (0.6%), and more held layers by 0.07 eV (3.3%), where the percentages are of those energies' mean size.", "method": "Plane-wave PAW DFT in our DFT code. rev-vdW-DF2 made the structures and vibrations, from starts that learned potentials proposed, and r²SCAN+rVV10, optB88-vdW and RPBE are single points on those structures. optB88-vdW is close kin to rev-vdW-DF2, so their agreement shows little. RPBE has no dispersion, so it binds large fragments too weakly, to the slab and to each other. A star marks what is adsorbed. Energies are electronic, with no zero-point energy unless they say so. PET-MAD ran with D3 dispersion. The slab is Ru64, with its lowest 32 atoms held, in a cell of 1.02 nm² by 25 Å, with a dipole correction. Its k-mesh is 2×2 shifted for structures and 3×3 shifted for energies, which are extrapolated from a Gaussian smearing of 0.2 eV. Each energy had a search for lower electronic states. rev-vdW-DF2's also tested for a magnet, and the other methods have spin only where it found one. In a bond or a structure the slab's atoms are marked (s) and the layer's (l), and z is from the slab's highest atom under the layer alone. Atoms count as bonded within 1.22 times the sum of their covalent radii plus 0.1 Å, and hollows of different stacking aren't told apart. The layer serves as the surface. Its atoms stay near their places in the lowest arrangement found in which all touch the slab, and none of the slab's moves by over about 1.8 Å. Each energy is taken against that layer alone. Whatever the equation names is added to the whole layer. Whether such a layer would form, or last at a process's temperature, isn't tested here. Each reactant and product is at its lowest found, in a cell of its own with the whole layer. But RuF5* was sought by landing the free molecule, so a lower form may lie behind a barrier. A path may pass through such a form, and the values still count from the given one.", "the_layer_alone_in_rev-vdW-DF2": {"copies_by_their_bonds": {"Si to 3 Ru": 12}, "contacts_of_bonding_length_between_copies": {"Si–Si": 16}}, "search": "The learned potential PET-MAD began 36 scans and 80 guesses with the bonds half made, and refined the lowest.", "known_errors": ["Against 15 barriers of small molecules on Ru, Rh, Ir and NiAl, derived from measurements (three are those of functionals that match molecular beams, one of them RPBE), the mean absolute error was 0.41 eV (46% of the mean size) in rev-vdW-DF2, 0.50 (55%) in r²SCAN+rVV10, 0.35 (39%) in optB88-vdW and 0.16 (18%) in RPBE. On average rev-vdW-DF2 put the 7 from the gas 0.56 eV (77%) too low, the 5 splittings on the surface 0.29 eV (31%) too low and the 3 recombinations 0.28 eV (22%) too high. In rev-vdW-DF2, 29 differences between them of over 0.2 eV (0.87 on average) were 58% off, and 86% had the right sign. So rev-vdW-DF2 missed our pass mark (0.2 eV and 25%, with differences under 50% off and 85% right in sign). RPBE met it. Trends between faces are barely tested. No measured case had a halogen, a precursor or a large ligand, or was on Mo or a silicide.", "In all 26 whole reactions that were checked against tabulated enthalpies (of metal halides, carbonyls and RuO₄), all four methods put the way from the gaseous precursor to the film too far uphill, by a mean 1.6 to 1.9 eV a molecule (47% to 57% of the mean size). Their spread doesn't show this error, and how it's shared among the steps is unknown.", "That check is of clean faces. Among spectators only two values were checked, water's binding among O on Ru and CO's barrier to burning among O on Rh (with 0.44 of a layer, against the measured 0.5), and the mean absolute error was 0.18 eV (20% of the mean size) in rev-vdW-DF2, 0.33 (37%) in r²SCAN+rVV10, 0.18 (21%) in optB88-vdW and 0.27 (30%) in RPBE. These are too few for a pass.", "A lower arrangement may exist. A fragment that is no step's reactant has seldom had such a start.", "Of 161 random states and tops on covered faces, a search twice as long from another seed found one lower by over 0.1 eV for 29 (18%), by 1.12 eV at most, and only a higher one for 25. It found one for 1 of the 2 that had none.", "In 14 random cases with no spin in the narrower cells, VASP's r²SCAN+rVV10 gave the saddles' heights over their two ends within 0.008 eV of this program's on average (1.0% of their mean size), and 0.04 eV at worst."], "outcome": "Its barrier is unknown, which doesn't show that the step is slow. The search with the potential found no path from these reactants to these products.", "notes": ["RuF5* has no energy on this layer, as no state was found in which both stay whole.", "The equation's Si* is a further atom on the whole layer, which is often bound more weakly than the layer's own, and its coverage isn't the layer's. Handing the same piece to the layer's own atoms is another step, the plain splitting."], "run_times": ["a search for a fragment's layers with the learned potential PET-MAD (86 atoms): 1,168 s on 16 vCPUs (AMD EPYC).", "anneals by molecular dynamics, and relaxations with a learned potential, and not DFT (76 atoms): 113 s on one shared H100.", "relaxations with a learned potential, and not DFT (76 atoms): 2 s on one shared H100.", "rev-vdW-DF2 relaxation of a slab in our DFT code, 4 runs (76 atoms): 38 to 85 s each on 16 vCPUs (AMD EPYC).", "rev-vdW-DF2 single point on a slab in our DFT code, with a search for lower electronic states (76 atoms): 189 s on 16 vCPUs (AMD EPYC).", "a search for a fragment's poses with the learned potential PET-MAD (82 atoms): 1,226 s on 16 vCPUs (Intel Xeon).", "a search for a step's saddles with the learned potential PET-MAD (83 atoms): 2,338 s on 16 vCPUs (Intel Xeon)."]}